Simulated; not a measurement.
{"formula": "SrIrGaSn", "space_group": "R3m", "property": "relaxed structure and formation energy", "method": {"name": "r²SCAN", "program": "dft", "known_error": "On alloys and other crystals with few anions or none in our tests, it missed measured formation enthalpies by 0.05 eV per atom and volumes by 1.5% on average. Its competing phases and elements may have used any of our builds. Put on one zero, their energies agreed within 0.13 meV per atom in nine of ten, but about one magnetic run in fifty ended in another state."}, "notes": ["A learned potential took the relaxation's first steps, and DFT finished it. No distortion of lower symmetry was looked for, except any that an order of spins or orbitals brings, so the crystal may be unstable against one.", "The values with spin–orbit coupling rest on a further run, with no atom moved. All the others leave it out.", "The hull is built from a list of measured and predicted phases of these elements, in the same method. Most of those were relaxed by a learned potential and then loosely by DFT, which in a few left the potential's cell as it was.", "In our tests the cohesive energies of 22 transition metals missed by 0.4 eV per atom on average, and a compound carries its elements' errors in proportion.", "The states at the Fermi level are averaged over about 0.1 eV.", "The formation energy is relative to fcc Sr (ferromagnetic in r²SCAN, unlike the real metal; the moments lower that metal by about 8 meV per Sr atom), fcc Ir, α-Ga and grey Sn.", "Our list of phases has no other structure of this formula, so none was compared.", "r²SCAN puts grey tin, the reference for Sn, about 0.1 eV per atom too far below white tin, the metal (against the real difference in Mehl et al., arXiv:2010.07168). So a metal's formation energy can be about 0.1 eV too high for each Sn atom, as our fit to measured intermetallics also finds, with a wide scatter. That changes its energy above the hull only where elemental Sn is a competing phase."], "structure": {"cell": {"a": 4.383, "c": 17.395}, "sites": [["Sr", "3a", 0, 0, 0], ["Ir", "3a", 0, 0, 0.1944], ["Ga", "3a", 0, 0, 0.5518], ["Sn", "3a", 0, 0, 0.7997]], "relaxed_in": "r²SCAN", "before_relaxation": {"source": "a calculated one from the Alexandria database", "space_group": "R3m", "cell": {"a": 4.382, "c": 17.774}, "sites": [["Sr", "3a", 0, 0, 0], ["Ir", "3a", 0, 0, 0.1963], ["Ga", "3a", 0, 0, 0.5545], ["Sn", "3a", 0, 0, 0.7974]]}}, "values": {"formation_energy_eV_per_atom": -0.569, "energy_above_hull_meV_per_atom": 89, "cohesive_energy_eV_per_atom": 4.32, "band_gap_eV": 0.0, "states_at_fermi_level_per_eV_per_atom": 0.63, "unenhanced_sommerfeld_coefficient_mJ_per_K2_per_mol_of_atoms": 1.48, "density_g_per_cm3": 8.06, "volume_Å3_per_atom": 24.12, "magnetic_order": "none", "formation_energy_with_spin_orbit_eV_per_atom": -0.562, "band_gap_with_spin_orbit_eV": 0.0, "states_at_fermi_level_with_spin_orbit_per_eV_per_atom": 0.65, "dimensions_of_bonding": 3, "is_polar": true, "nearest_neighbours_Å": {"Ir–Ga": 2.56, "Ir–Sn": 2.75, "Sr–Ga": 3.22}, "neighbours": {"Sr": "3 Ga at 3.22 Å, 4 Ir (1 at 3.38 and 3 at 3.50 Å) and 4 Sn (3 at 3.43 and 1 at 3.48 Å)", "Ir": "3 Ga at 2.56 Å, 3 Sn at 2.75 Å and 4 Sr (1 at 3.38 and 3 at 3.50 Å)", "Ga": "3 Ir at 2.56 Å, 3 Sn at 2.93 Å and 3 Sr at 3.22 Å", "Sn": "3 Ir at 2.75 Å, 3 Ga at 2.93 Å and 4 Sr (3 at 3.43 and 1 at 3.48 Å)"}, "lowest_mixture_of_other_formulas": [{"formula": "SrSn", "space_group": "Cmcm", "share_of_atoms": 0.278, "formation_energy_eV_per_atom": -0.795, "structure_is_from": "the Materials Project"}, {"formula": "SrIr2Ga2", "space_group": "Fddd", "share_of_atoms": 0.278, "formation_energy_eV_per_atom": -0.674, "structure_is_by_analogy": true}, {"formula": "Ir3Ga5", "space_group": "P-4n2", "share_of_atoms": 0.222, "formation_energy_eV_per_atom": -0.517, "structure_is_from": "the Materials Project"}, {"formula": "SrIrSn2", "space_group": "Cmcm", "share_of_atoms": 0.222, "formation_energy_eV_per_atom": -0.606, "structure_is_by_analogy": true}], "energy_above_that_mixture_meV_per_atom": 89}, "notes_on_the_results": {"notes": ["No lower state came from starting with parallel or opposed spins."]}, "run_times": {"relaxation_and_ground_state": ["The learned potential PET-MAD, first guess at the structure, which DFT may not use (4 atoms): 10 s on 4 vCPUs (Intel Xeon).", "r²SCAN single point, 8 runs: from 6 s (4 atoms, 338 k-points, light settings) to 27 s (4 atoms, 320 k-points, spin-polarised, light settings) on 4 vCPUs, summing to 89 s.", "r²SCAN single point (8 atoms, 196 k-points, spin-polarised, light settings): 9 s on 16 vCPUs (AMD EPYC).", "r²SCAN relaxation (4 atoms, 500 k-points, 7 steps): 19 s on 4 vCPUs (AMD EPYC).", "r²SCAN relaxation (4 atoms, 2,560 k-points, 6 steps): 23 s on 16 vCPUs (AMD EPYC).", "r²SCAN single point with band energies (4 atoms, 500 k-points, bands at 264 k-points): 12 s on 4 vCPUs (AMD EPYC).", "r²SCAN single point with density of states (4 atoms, 1,568 k-points): 27 s on 4 vCPUs (AMD EPYC).", "r²SCAN+SOC single point with density of states (4 atoms, 1,568 k-points): 25 s on 16 vCPUs (AMD EPYC).", "Together these used 26 vCPU-minutes."]}}